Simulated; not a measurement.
{"what": "the Ga 2p and As 3d XPS lines at a defect", "defect": "a dangling bond on Ga, backed by three As", "place": "0.8 Å into the In₀.₅Ga₀.₅As from interface 2, the lower (110) face of In₀.₅Ga₀.₅As under Al₂O₃", "stack": "Al₂O₃ on In₀.₅Ga₀.₅As(110)", "model": "The clean cell has 262 atoms and is 11.8 × 12.5 Å in the plane. It repeats 18 Å of In₀.₅Ga₀.₅As and 12 Å of amorphous Al₂O₃, with no vacuum. The cell is a periodic stack of 18 Å of In₀.₅Ga₀.₅As(110), at its own r²SCAN lattice in the plane, and 12 Å of amorphous Al₂O₃, of about 3.2 g/cm³. The alloy is ordered, with In and Ga in alternate (110) planes, and Ga in the outer ones. The channel's two faces have 8 Ga–O, 4 As–Al, 2 Ga–H and 2 As–H bonds. The film has just enough oxygen to close every shell. The learned potentials NEP89 and PET-MAD melted the film and cooled it over about 110 ps, with restraints that kept the faces' chosen bonds, the layers and a small dipole, and kept it from crystallising. It was chosen from several such quenches for a clean gap and a weak field in the channel, in r²SCAN. r²SCAN made and undid 12 defects in it, to let it settle, and relaxed its atoms and its period. A real interface has many local structures, and this is only one model. Its faces' As was allowed to bond to the film's metal but not to O, which sets a large dipole. Six As and two Ga atoms there are threefold. In HSE06 the film's bands, and probably its defects' levels with them, lie 1.5 eV lower against the channel than on a cation-terminated (001) face, and the barrier for electrons is 1.2 eV in place of 2.8. Measured barriers are nearer the latter.", "method": "XPS binding energies by ΔSCF in VASP 6.6.1, with plane waves to 420 eV and PAW potentials, in the screened hybrid HSE06, the meta-GGA r²SCAN and the GGA PBEsol, each self-consistent. A binding energy is the total energy with one core electron taken from one atom, less the ground state's, with the atoms held. The valence electrons relax about the hole. The hole is spherical and has no spin, and the other core electrons are frozen, so there are no multiplets, spin–orbit splittings, satellites or widths. The structures were relaxed beforehand in our DFT code's HSE06. The runs have the one k-point (¼, ¼, ¼). The electron leaves the cell, and the hole's periodic images are removed by this study's own solution of Komsa and Pasquarello's model, with the layers' calculated optical permittivities. That leaves a lone hole at its nearest interface, with the thick layer on each side going on for ever, and with any layer of under 8.5 Å between them as it is. No layer has free carriers. The defect has the lowest form that a search found near its site, from starts that were built by rule or proposed by learned potentials. It's named as it was built, and its bonds show what it became. Only a few of the added and near atoms have a hole. Most near ones were picked for a bond to an added atom or for the largest change of their potential in our DFT code, so they aren't typical. Each charge has the spin that a search for lower electronic states found in our DFT code, and keeps it with the hole. Of the charges that stayed at the defect, those given are up to three that HSE06 has lowest as the Fermi level crosses the gap of In₀.₅Ga₀.₅As, with the one at its top, and the neutral one of a bare O vacancy. None under −4 was tried, and those over +4 only for some impurities and added protons. The defect's own images are removed by that model too, with static permittivities, and its cell is lined up with the clean stack at the far atoms. The PAW files are Al_GW, As_GW, Ga_d, H, In_d and O. VASP's warning from BRMIX comes once, as a charged cell's run starts from neutral atoms' densities, and is harmless there. Where mixing didn't settle, a run went on by direct minimisation, and any error from FEXCP is that first try's.", "known_errors": "Against measurements, this study's HSE06 values (r²SCAN's at metals) were off on average by 0.32 eV (28.4%) in 55 shifts of atoms at interfaces or defects (with the right sign in 50 of the 51 of 0.3 eV or more), 0.33 eV (12.1%) in 16 shifts between layers (with the right sign in 16 of the 16 of 0.3 eV or more) and 0.42 eV (42% of a typical shift of 1 eV) in 38 lines counted from another element's or from a metal's Fermi level. Our marks are 25% with nine right signs in ten for each of the first two groups, and 0.5 eV for the third. By those, the first misses. Without GeO₂'s values, whose miss led us to change Ge's PAW file, the first group was 0.29 eV (26.6%) off, and the first misses. 49 more measured values have no calculated one. A measured peak's assignment to a bonding is itself often inferred, and some were measured on another shell, as Ga's and Ge's 3d. Of the shifts in the first two groups, Ga's 6 were 0.39 eV (55%) off, too small; As's 2 were 0.53 eV (54%) off. As a test of the frozen core, HSE06's shifts between gas molecules were set against all-electron ΔSCF in PySCF: Ga 2p was, on average over 2 shifts, 0.08 eV (5%) too large; As 3d was, in one shift, 0.16 eV (4%) too large. In r²SCAN, a cell of twice the area moved six shifts in three clean stacks by up to 0.04 eV (4% of a shift of 1 eV), and a 4 × 4 mesh of k-points by up to 0.01. A shift between two layers includes this model's interface dipole. Its error can only be judged from the band offsets, which have the functional's own error too. In our DFT code's HSE06 its barrier for holes from In₀.₅Ga₀.₅As into amorphous Al₂O₃, as a mean over its interfaces, is 1.04 eV (39%) over one laboratory's measurement. Over this study's defects the size checks average 0.02, 0.03 and 0.07 eV at charges 0, ±1 and ±2 (about 9, 3 and 6% of the initial-state changes), though far-reaching forms have none. At ±3 and ±4, where few have one, the correction for the defect's images averages 0.4 eV (25%). No higher charge has one, so those are the least sure. ", "conventions": "A shift is positive where the binding energy is higher, and counts from a layer's mean line in the clean stack: Ga 2p and As 3d from that of the In₀.₅Ga₀.₅As. A mean line is that of the layer's regular inner atoms, with their mean initial state and the mean screening of up to three of them. A shift's initial-state part is that of the core's Kohn–Sham level in the ground state, and its final-state part is the rest, which comes from how the hole is screened. Each binding energy is calculated as a difference from the same line in a gas. A shift uses no measured value. The valence edge of In₀.₅Ga₀.₅As is its bulk's, at the layer's middle in the clean stack, in each functional's own bands, and a crystal's includes spin–orbit coupling. Its distance from this cell's last filled level is our DFT code's, with r²SCAN's for PBEsol. A measurement from the Fermi level is higher by that level's height over the edge. An IAO charge is an atom's charge in our DFT code's intrinsic atomic orbitals, in HSE06, without the hole. Atoms keep their numbers in the clean stack. A depth counts from the plane that divides two layers, which an interface's own atoms can lie on either side of. Interface 1 is the upper (110) face of In₀.₅Ga₀.₅As under Al₂O₃. Interface 2 is the lower (110) face of In₀.₅Ga₀.₅As under Al₂O₃. Added atoms follow the last. A change is an atom's binding energy with the defect, less its own in the clean stack. Places in Å count from the defect's centre, with z across the layers. A size check is what a cell of twice the area, relaxed again, would add to a line's initial-state part, going by the potential at that atom in our DFT code's HSE06. The values don't include it.", "mean_lines_of_the_clean_stack": [{"line": "Ga 2p", "layer": "In₀.₅Ga₀.₅As", "inner_atoms": 18, "of_which_a_hole_counts_in_the_mean": 1, "shift_eV": "the zero", "Ga 2p binding energy from the valence edge of In₀.₅Ga₀.₅As, less that of gaseous GaCl₃ from the vacuum, eV": {"HSE06": -9.52, "r²SCAN": -9.32, "PBEsol": -9.06}, "standard_deviation_of_their_initial_state_shifts_in_PBEsol_eV": 0.04, "slope_of_the_layer's_initial_state_shifts_along_z_in_PBEsol_eV_per_nm": -0.1, "part of the line that is screening by the other layers, in the continuum model, eV": 0.02}, {"line": "As 3d", "layer": "In₀.₅Ga₀.₅As", "inner_atoms": 33, "of_which_a_hole_counts_in_the_mean": 1, "shift_eV": "the zero", "As 3d binding energy from the valence edge of In₀.₅Ga₀.₅As, less that of gaseous AsH₃ from the vacuum, eV": {"HSE06": -8.47, "r²SCAN": -8.39, "PBEsol": -8.05}, "standard_deviation_of_their_initial_state_shifts_in_PBEsol_eV": 0.05, "slope_of_the_layer's_initial_state_shifts_along_z_in_PBEsol_eV_per_nm": -0.1, "part of the line that is screening by the other layers, in the continuum model, eV": 0.02}], "the_same_atoms_in_the_clean_stack": [{"atom": "Ga5", "place": "0.8 Å into the In₀.₅Ga₀.₅As from interface 2", "bonds_angstrom": {"H118": 1.574, "As17": 2.488, "As6": 2.531, "As1": 2.542}, "iao_charge": 0.08, "Ga 2p shift, eV": {"HSE06": -0.52, "r²SCAN": -0.49, "PBEsol": -0.47}, "parts_of_PBEsol's_shift_eV": {"initial_state": -0.59, "final_state": 0.12}}, {"atom": "As6", "place": "0.5 Å into the In₀.₅Ga₀.₅As from interface 2", "bonds_angstrom": {"Ga4": 2.429, "Ga5": 2.531, "In15": 2.623}, "bond_angles_degrees": [91, 101, 113], "iao_charge": -0.29, "As 3d shift, eV": {"HSE06": -0.31, "r²SCAN": -0.29, "PBEsol": -0.29}, "parts_of_PBEsol's_shift_eV": {"initial_state": -0.37, "final_state": 0.08}}], "with_the_defect": [{"charge": "+1", "net_spin_moment_mu_B": 0, "Fermi levels at which our DFT code's HSE06 has it lowest of the charges that stayed at the defect, in eV over the valence edge of In₀.₅Ga₀.₅As where that layer comes nearest, in a gap of 0.52 eV": [0.0, 0.52], "place": "1.3 Å into the In₀.₅Ga₀.₅As from interface 2", "atoms_with_a_hole": [{"atom": "Ga5", "which": "0.0 Å from the defect's centre", "place": "1.3 Å into the In₀.₅Ga₀.₅As from interface 2", "bonds_angstrom": {"As17": 2.429, "As6": 2.46, "As1": 2.465}, "bond_angles_degrees": [114, 122, 123], "iao_charge": 0.24, "Ga 2p shift, eV": {"HSE06": 0.73, "r²SCAN": 0.63, "PBEsol": 0.55}, "parts_of_PBEsol's_shift_eV": {"initial_state": 0.51, "final_state": 0.04}, "change_eV": {"HSE06": 1.25, "r²SCAN": 1.12, "PBEsol": 1.02}, "parts_of_PBEsol's_change_eV": {"initial_state": 1.1, "final_state": -0.08}, "size_check_eV": -0.01}, {"atom": "As6", "which": "2.5 Å from the defect's centre", "place": "0.5 Å into the In₀.₅Ga₀.₅As from interface 2", "bonds_angstrom": {"Ga4": 2.46, "Ga5": 2.46, "In15": 2.673}, "bond_angles_degrees": [89, 91, 115], "iao_charge": -0.26, "As 3d shift, eV": {"HSE06": 0.26, "r²SCAN": 0.25, "PBEsol": 0.18}, "parts_of_PBEsol's_shift_eV": {"initial_state": 0.15, "final_state": 0.03}, "change_eV": {"HSE06": 0.57, "r²SCAN": 0.54, "PBEsol": 0.47}, "parts_of_PBEsol's_change_eV": {"initial_state": 0.52, "final_state": -0.05}, "size_check_eV": -0.02}], "near_atoms_angstrom": {"Ga5": [0.0, 0.0, 0.0], "As17": [1.77, -0.01, 1.67], "As6": [-1.13, 2.06, -0.74], "As1": [-1.11, -2.07, -0.77], "In15": [-2.53, 2.05, 1.54], "In18": [-2.57, -2.07, 1.47], "Ga27": [0.36, -0.02, 3.75], "O233": [-0.35, 1.1, -3.93], "Ga2": [0.03, -4.12, -0.04], "Ga4": [0.01, 4.14, -0.08], "In21": [3.35, 2.08, 1.51], "In24": [3.4, -2.07, 1.54], "O220": [-2.5, -0.61, -3.44], "As29": [-1.06, -2.06, 3.64], "As26": [-1.02, 2.04, 3.68], "As23": [-4.18, 0.01, 1.6], "O207": [2.19, -3.3, -2.34]}, "PBEsol's initial-state changes of the near atoms' lines, with no hole, eV": {"Ga5 2p": 1.1, "As17 3d": 0.43, "As6 3d": 0.52, "As1 3d": 0.48, "In15 3d": 0.3, "In18 3d": 0.29, "Ga27 2p": 0.28, "O233 1s": 0.2, "Ga2 2p": 0.29, "Ga4 2p": 0.29, "In21 3d": 0.26, "In24 3d": 0.25, "O220 1s": 0.21, "As29 3d": 0.22, "As26 3d": 0.22, "As23 3d": 0.2, "O207 1s": 0.19}}], "agreement_of_the_functionals_on_the_changes": {"margin": 0.1, "all methods": {"on_each_atom's_sign": {"agree": 2, "disagree": 0}, "on_each_pair's_order": {"agree": 1, "disagree": 0}}, "r²SCAN against HSE06": {"on_each_atom's_sign": {"agree": 2, "disagree": 0}, "on_each_pair's_order": {"agree": 1, "disagree": 0}, "mean_difference": -0.08, "mean_absolute_difference_as_percent_of_the_mean_size": 8.8, "mean_absolute_difference_in_changes_between_atoms_as_percent_of_their_mean_size": 14.7}, "PBEsol against HSE06": {"on_each_atom's_sign": {"agree": 2, "disagree": 0}, "on_each_pair's_order": {"agree": 1, "disagree": 0}, "mean_difference": -0.165, "mean_absolute_difference_as_percent_of_the_mean_size": 18.1, "mean_absolute_difference_in_changes_between_atoms_as_percent_of_their_mean_size": 19.1}}, "median minutes for one hole on 32 CPUs, with each functional starting from the last one's orbitals": {"PBEsol": 7.1, "r²SCAN": 8.6, "HSE06": 56.2}, "run_times": ["single points of the ground state in VASP, in PBEsol, then r²SCAN, then HSE06, 2 runs (261 to 262 atoms): 5,317 to 8,737 s each on 32 vCPUs (AMD EPYC).", "single points with a core hole in VASP, in PBEsol, then r²SCAN, then HSE06, 6 runs (261 to 262 atoms): 3,488 to 5,036 s each on 32 vCPUs (AMD EPYC, Intel Xeon)."]}